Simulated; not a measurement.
{"what": "the F 1s, Si 2p and O 1s XPS lines at a defect", "defect": "a dangling bond on Si, backed by three C", "passivant": "F", "place": "0.8 Å into the 4H-SiC from interface 2, 4H-SiC(11-20) under SiO₂", "stack": "SiO₂ on 4H-SiC(11-20)", "series": ["XPS lines: F on the dangling bonds in a stack of SiO₂ on 4H-SiC(11-20)"], "model": "The clean cell has 247 atoms and is 10.7 × 10.1 Å in the plane. It repeats 15 Å of 4H-SiC and 11 Å of amorphous SiO₂, with no vacuum. In the plane the 4H-SiC has r²SCAN's lattice constant (a = 3.078 Å). The film is one small, fully bonded network of about 2.2 g/cm³, which stands in for the glass. Interface 1 has seven Si–O, four C–Si and three C–O bonds to the film. Interface 2 has seven Si–O, five C–Si and two C–O bonds to the film. The cell is one of 48 networks that were annealed by switching bonds under a model of springs, with four H atoms on chosen sorts of site. The learned potential PET-MAD relaxed the lowest, and r²SCAN chose among eight for a low energy, a clean gap, a small field in the channel and a usual density. The cell was aged until 47 anneals and pushes with PET-MAD proposed nothing that r²SCAN put 0.01 eV lower. r²SCAN then relaxed its atoms and its period. A real interface has many local structures, and this is only one.", "method": "XPS binding energies by ΔSCF in VASP 6.6.1, with plane waves to 420 eV and PAW potentials, in the screened hybrid HSE06, the meta-GGA r²SCAN and the GGA PBEsol, each self-consistent. A binding energy is the total energy with one core electron taken from one atom, less the ground state's, with the atoms held. The valence electrons relax about the hole. The hole is spherical and has no spin, and the other core electrons are frozen, so there are no multiplets, spin–orbit splittings, satellites or widths. The structures were relaxed beforehand in our DFT code's HSE06. The runs have the one k-point (¼, ¼, ¼). The electron leaves the cell, and the hole's periodic images are removed by this study's own solution of Komsa and Pasquarello's model, with the layers' calculated optical permittivities. That leaves a lone hole at its nearest interface, with the thick layer on each side going on for ever, and with any layer of under 8.5 Å between them as it is. No layer has free carriers. The defect has the lowest form that a search found near its site, from starts that were built by rule or proposed by learned potentials. It's named as it was built, and its bonds show what it became. Only a few of the added and near atoms have a hole. Most near ones were picked for a bond to an added atom or for the largest change of their potential in our DFT code, so they aren't typical. Each charge has the spin that a search for lower electronic states found in our DFT code, and keeps it with the hole. Of the charges that stayed at the defect, those given are up to three that HSE06 has lowest as the Fermi level crosses the gap of 4H-SiC, with the one at its top, and the neutral one of a bare O vacancy. None under −4 was tried, and those over +4 only for some impurities and added protons. The defect's own images are removed by that model too, with static permittivities, and its cell is lined up with the clean stack at the far atoms. The PAW files are C, F, H, O and Si_GW. VASP's warning from BRMIX comes once, as a charged cell's run starts from neutral atoms' densities, and is harmless there. Where mixing didn't settle, a run went on by direct minimisation, and any error from FEXCP is that first try's.", "known_errors": "Against measurements, this study's HSE06 values (r²SCAN's at metals) were off on average by 0.32 eV (28.4%) in 55 shifts of atoms at interfaces or defects (with the right sign in 50 of the 51 of 0.3 eV or more), 0.33 eV (12.1%) in 16 shifts between layers (with the right sign in 16 of the 16 of 0.3 eV or more) and 0.42 eV (42% of a typical shift of 1 eV) in 38 lines counted from another element's or from a metal's Fermi level. Our marks are 25% with nine right signs in ten for each of the first two groups, and 0.5 eV for the third. By those, the first misses. Without GeO₂'s values, whose miss led us to change Ge's PAW file, the first group was 0.29 eV (26.6%) off, and the first misses. 49 more measured values have no calculated one. A measured peak's assignment to a bonding is itself often inferred, and some were measured on another shell, as Ga's and Ge's 3d. Of the shifts in the first two groups, Si's 36 were 0.20 eV (10.8%) off; O's 12 were 0.50 eV (32.1%) off. As a test of the frozen core, HSE06's shifts between gas molecules were set against all-electron ΔSCF in PySCF: F 1s was, on average over 9 shifts, 0.05 eV (3%) off, mostly too large; Si 2p was, on average over 5 shifts, 0.26 eV (12%) too large; O 1s was, on average over 15 shifts, 0.02 eV (1%) off. In r²SCAN, a cell of twice the area moved six shifts in three clean stacks by up to 0.04 eV (4% of a shift of 1 eV), and a 4 × 4 mesh of k-points by up to 0.01. A shift between two layers includes this model's interface dipole. Its error can only be judged from the band offsets, which have the functional's own error too. Over this study's defects the size checks average 0.02, 0.03 and 0.07 eV at charges 0, ±1 and ±2 (about 9, 3 and 6% of the initial-state changes), though far-reaching forms have none. At ±3 and ±4, where few have one, the correction for the defect's images averages 0.4 eV (25%). No higher charge has one, so those are the least sure. ", "conventions": "A shift is positive where the binding energy is higher, and counts from a layer's mean line in the clean stack: Si 2p from that of the 4H-SiC and O 1s from that of the amorphous SiO₂. A mean line is that of the layer's regular inner atoms, with their mean initial state and the mean screening of up to three of them. A shift's initial-state part is that of the core's Kohn–Sham level in the ground state, and its final-state part is the rest, which comes from how the hole is screened. Each binding energy is calculated as a difference from the same line in a gas, and put on an absolute scale by the measured F 1s at 694.23 eV in HF (as given in Huang, J. Chem. Theory Comput., 20, 7990, 2024), Si 2p at 107.3 eV in SiH₄ (as given in Ozaki, arXiv:1607.05544, 2016) and O 1s at 539.9 eV in H₂O (as given in Huang, J. Chem. Theory Comput., 20, 7990, 2024). A shift uses no measured value. The valence edge of 4H-SiC is its bulk's, at the layer's middle in the clean stack, in each functional's own bands, and a crystal's includes spin–orbit coupling. Its distance from this cell's last filled level is our DFT code's, with r²SCAN's for PBEsol. A measurement from the Fermi level is higher by that level's height over the edge. An IAO charge is an atom's charge in our DFT code's intrinsic atomic orbitals, in HSE06, without the hole. Atoms keep their numbers in the clean stack. A depth counts from the plane that divides two layers, which an interface's own atoms can lie on either side of. Both interfaces are 4H-SiC(11-20) under SiO₂. Added atoms follow the last. A change is an atom's binding energy with the defect, less its own in the clean stack. Places in Å count from the defect's centre, with z across the layers.", "mean_lines_of_the_clean_stack": [{"line": "Si 2p", "layer": "4H-SiC", "inner_atoms": 48, "of_which_a_hole_counts_in_the_mean": 1, "shift_eV": "the zero", "Si 2p binding energy from the valence edge of 4H-SiC, eV": {"HSE06": 99.23, "r²SCAN": 99.61, "PBEsol": 99.81}, "standard_deviation_of_their_initial_state_shifts_in_PBEsol_eV": 0.04, "slope_of_the_layer's_initial_state_shifts_along_z_in_PBEsol_eV_per_nm": -0.04, "part of the line that is screening by the other layers, in the continuum model, eV": 0.04}, {"line": "Si 2p", "layer": "amorphous SiO₂", "inner_atoms": 14, "of_which_a_hole_counts_in_the_mean": 3, "shift_eV": {"HSE06": 2.46, "r²SCAN": 2.53, "PBEsol": 2.36}, "Si 2p binding energy from the valence edge of 4H-SiC, eV": {"HSE06": 101.69, "r²SCAN": 102.14, "PBEsol": 102.17}, "standard_deviation_of_their_initial_state_shifts_in_PBEsol_eV": 0.17, "slope_of_the_layer's_initial_state_shifts_along_z_in_PBEsol_eV_per_nm": -0.17, "part of the line that is screening by the other layers, in the continuum model, eV": -0.17}, {"line": "O 1s", "layer": "amorphous SiO₂", "inner_atoms": 26, "of_which_a_hole_counts_in_the_mean": 3, "shift_eV": "the zero", "O 1s binding energy from the valence edge of 4H-SiC, eV": {"HSE06": 530.8, "r²SCAN": 531.32, "PBEsol": 531.57}, "standard_deviation_of_their_initial_state_shifts_in_PBEsol_eV": 0.13, "slope_of_the_layer's_initial_state_shifts_along_z_in_PBEsol_eV_per_nm": -0.17, "part of the line that is screening by the other layers, in the continuum model, eV": -0.19}], "the_same_atoms_in_the_clean_stack": [{"atom": "Si9", "place": "0.8 Å into the 4H-SiC from interface 2", "bonds_angstrom": {"H164": 1.464, "C28": 1.853, "C10": 1.87, "C16": 1.891}, "iao_charge": 0.91, "Si 2p shift, eV": {"HSE06": -0.23, "r²SCAN": -0.22, "PBEsol": -0.23}, "parts_of_PBEsol's_shift_eV": {"initial_state": -0.45, "final_state": 0.22}}, {"atom": "O224", "place": "2.1 Å into the amorphous SiO₂ from interface 2", "bonds_angstrom": {"Si165": 1.601, "Si173": 1.604}, "bond_angles_degrees": [162], "iao_charge": -0.91, "O 1s shift, eV": {"HSE06": -0.29, "r²SCAN": -0.29, "PBEsol": -0.29}, "parts_of_PBEsol's_shift_eV": {"initial_state": 0.1, "final_state": -0.39}}], "with_the_defect": [{"charge": "0", "net_spin_moment_mu_B": 0, "Fermi levels at which our DFT code's HSE06 has it lowest of the charges that stayed at the defect, in eV over the valence edge of 4H-SiC where that layer comes nearest, in a gap of 3.13 eV": [0.0, 3.13], "place": "0.2 Å into the 4H-SiC from interface 2", "new_bonds_angstrom": {"Si9–F248": 1.6}, "atoms_with_a_hole": [{"atom": "F248", "which": "added", "place": "0.4 Å into the amorphous SiO₂ from interface 2", "bonds_angstrom": {"Si9": 1.596}, "iao_charge": -0.52, "F 1s binding energy from the valence edge of 4H-SiC, eV": {"HSE06": 684.25, "r²SCAN": 684.84, "PBEsol": 684.95}}, {"atom": "Si9", "which": "bonded to the added F", "place": "0.9 Å into the 4H-SiC from interface 2", "bonds_angstrom": {"F248": 1.596, "C28": 1.832, "C10": 1.85, "C16": 1.862}, "iao_charge": 1.33, "Si 2p shift, eV": {"HSE06": 0.74, "r²SCAN": 0.75, "PBEsol": 0.67}, "parts_of_PBEsol's_shift_eV": {"initial_state": 0.29, "final_state": 0.38}, "change_eV": {"HSE06": 0.97, "r²SCAN": 0.97, "PBEsol": 0.9}, "parts_of_PBEsol's_change_eV": {"initial_state": 0.74, "final_state": 0.16}}, {"atom": "O224", "which": "3.2 Å from the defect's centre", "place": "2.2 Å into the amorphous SiO₂ from interface 2", "bonds_angstrom": {"Si165": 1.595, "Si173": 1.595}, "bond_angles_degrees": [174], "iao_charge": -0.9, "O 1s shift, eV": {"HSE06": -0.44, "r²SCAN": -0.42, "PBEsol": -0.43}, "parts_of_PBEsol's_shift_eV": {"initial_state": -0.13, "final_state": -0.3}, "change_eV": {"HSE06": -0.15, "r²SCAN": -0.13, "PBEsol": -0.13}, "parts_of_PBEsol's_change_eV": {"initial_state": -0.23, "final_state": 0.1}}], "near_atoms_angstrom": {"F248": [-0.43, -0.26, -0.62], "Si9": [0.43, 0.26, 0.62], "C28": [-0.49, -0.44, 2.05], "C16": [2.15, -0.37, 0.32], "C10": [0.39, 2.11, 0.61], "O200": [1.2, 1.48, -1.9], "Si166": [2.24, 0.22, -1.59], "O214": [0.09, -2.79, -0.97], "Si21": [-2.26, 0.19, 1.96], "O222": [-2.08, 2.01, -0.82], "Si3": [-1.38, 2.7, 0.5], "O208": [1.68, -1.07, -2.38], "Si165": [-2.79, 0.6, -1.25], "Si180": [1.38, 2.7, -0.83], "C8": [-3.14, -0.4, 0.36], "O224": [-2.04, -0.14, -2.45], "Si41": [0.4, 0.2, 3.58], "Si29": [3.08, 0.25, 1.93], "Si23": [1.31, 2.74, 2.11]}, "PBEsol's initial-state changes of the near atoms' lines, with no hole, eV": {"Si9 2p": 0.74, "C28 1s": 0.04, "C16 1s": 0.02, "C10 1s": 0.07, "O200 1s": -0.03, "Si166 2p": 0.02, "O214 1s": -0.1, "Si21 2p": 0.04, "O222 1s": -0.03, "Si3 2p": 0.06, "O208 1s": -0.03, "Si165 2p": -0.01, "Si180 2p": 0.03, "C8 1s": -0.03, "O224 1s": -0.23, "Si41 2p": 0.04, "Si29 2p": 0.04, "Si23 2p": 0.04}}], "agreement_of_the_functionals_on_the_changes": {"margin": 0.1, "all methods": {"on_each_atom's_sign": {"agree": 2, "disagree": 0}, "on_each_pair's_order": {"agree": 1, "disagree": 0}}, "r²SCAN against HSE06": {"on_each_atom's_sign": {"agree": 2, "disagree": 0}, "on_each_pair's_order": {"agree": 1, "disagree": 0}, "mean_difference": 0.01, "mean_absolute_difference_as_percent_of_the_mean_size": 1.8, "mean_absolute_difference_in_changes_between_atoms_as_percent_of_their_mean_size": 1.8}, "PBEsol against HSE06": {"on_each_atom's_sign": {"agree": 2, "disagree": 0}, "on_each_pair's_order": {"agree": 1, "disagree": 0}, "mean_difference": -0.025, "mean_absolute_difference_as_percent_of_the_mean_size": 8.0, "mean_absolute_difference_in_changes_between_atoms_as_percent_of_their_mean_size": 8.0}}, "median minutes for one hole on 32 CPUs, with each functional starting from the last one's orbitals": {"PBEsol": 2.3, "r²SCAN": 3.1, "HSE06": 13.8}, "run_times": ["single points of the ground state in VASP, in PBEsol, then r²SCAN, then HSE06, 2 runs (247 atoms): 1,082 to 1,307 s each on 32 vCPUs (AMD EPYC, Intel Xeon).", "single points with a core hole in VASP, in PBEsol, then r²SCAN, then HSE06, 12 runs (247 atoms): 901 to 1,519 s each on 32 vCPUs (AMD EPYC, Intel Xeon)."]}